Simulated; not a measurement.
{"formula": "LaRhIrGa2", "space_group": "P4/nmm", "property": "relaxed structure and formation energy", "method": {"name": "r²SCAN", "program": "dft", "known_error": "On alloys and other crystals with few anions or none in our tests, it missed measured formation enthalpies by 0.05 eV per atom and volumes by 1.5% on average. Its competing phases and elements may have used any of our builds. Put on one zero, their energies agreed within 0.13 meV per atom in nine of ten, but about one magnetic run in fifty ended in another state."}, "notes": ["A learned potential took the relaxation's first steps, and DFT finished it. No distortion of lower symmetry was looked for, except any that an order of spins or orbitals brings, so the crystal may be unstable against one.", "The values with spin–orbit coupling rest on a further run, with no atom moved. All the others leave it out.", "The hull is built from a list of measured and predicted phases of these elements, in the same method. Most of those were relaxed by a learned potential and then loosely by DFT, which in a few left the potential's cell as it was.", "In our tests the cohesive energies of 22 transition metals missed by 0.4 eV per atom on average, and a compound carries its elements' errors in proportion.", "The states at the Fermi level are averaged over about 0.1 eV.", "A label such as Ga1 counts that element's sites, in the structure's order.", "The formation energy is relative to double hcp La, fcc Rh, fcc Ir and α-Ga."], "structure": {"origin_choice": 2, "cell": {"a": 4.328, "c": 10.08}, "sites": [["La", "2c", 0.25, 0.25, 0.2414], ["Rh", "2a", 0.75, 0.25, 0], ["Ir", "2c", 0.25, 0.25, 0.6308], ["Ga", "2b", 0.75, 0.25, 0.5], ["Ga", "2c", 0.25, 0.25, 0.8797]], "relaxed_in": "r²SCAN", "before_relaxation": {"source": "a calculated one from the Open Quantum Materials Database", "space_group": "P4/nmm", "origin_choice": 2, "cell": {"a": 4.349, "c": 10.167}, "sites": [["La", "2c", 0.25, 0.25, 0.2418], ["Rh", "2a", 0.75, 0.25, 0], ["Ir", "2c", 0.25, 0.25, 0.6316], ["Ga", "2b", 0.75, 0.25, 0.5], ["Ga", "2c", 0.25, 0.25, 0.8793]]}}, "values": {"formation_energy_eV_per_atom": -0.865, "energy_above_hull_meV_per_atom": 0, "cohesive_energy_eV_per_atom": 5.3, "band_gap_eV": 0.0, "states_at_fermi_level_per_eV_per_atom": 0.44, "unenhanced_sommerfeld_coefficient_mJ_per_K2_per_mol_of_atoms": 1.05, "density_g_per_cm3": 10.09, "volume_Å3_per_atom": 18.88, "magnetic_order": "none", "formation_energy_with_spin_orbit_eV_per_atom": -0.857, "band_gap_with_spin_orbit_eV": 0.0, "states_at_fermi_level_with_spin_orbit_per_eV_per_atom": 0.46, "dimensions_of_bonding": 3, "is_polar": false, "nearest_neighbours_Å": {"Rh–Ga": 2.48, "Ir–Ga": 2.51, "La–Rh": 3.26}, "neighbours": {"La": "4 Rh at 3.26 Å, 8 Ga (4 at 3.29 and 4 at 3.39 Å) and 4 Ir at 3.32 Å", "Rh": "4 Ga at 2.48 Å, 4 Rh at 3.06 Å and 4 La at 3.26 Å [distorted cuboctahedron]", "Ir": "5 Ga (1 at 2.51 and 4 at 2.53 Å) and 4 La at 3.32 Å", "Ga1": "4 Ir at 2.53 Å, 4 Ga at 3.06 Å and 4 La at 3.39 Å", "Ga2": "4 Rh at 2.48 Å, 1 Ir at 2.51 Å and 4 La at 3.29 Å"}, "lowest_mixture_of_other_formulas": [{"formula": "La2Rh3IrGa4", "space_group": "P-4m2", "share_of_atoms": 0.667, "formation_energy_eV_per_atom": -0.882, "structure_is_by_analogy": true}, {"formula": "LaIr2Ga2", "space_group": "P4/nmm", "share_of_atoms": 0.333, "formation_energy_eV_per_atom": -0.823, "structure_is_from": "OQMD"}], "energy_above_that_mixture_meV_per_atom": -2}, "notes_on_the_results": {"notes": ["Another structure of this formula, one from OQMD in space group I-4m2, lies 1 meV per atom above the crystal, which counts as a tie, and has nearly the same volume.", "No lower state came from starting with parallel or opposed spins."]}, "run_times": {"relaxation_and_ground_state": ["The learned potential PET-MAD, first guess at the structure, which DFT may not use (10 atoms): 13 s on 4 vCPUs (AMD EPYC).", "r²SCAN single point, 8 runs (10 atoms): from 9 s (196 k-points, light settings) to 23 s (192 k-points, spin-polarised, light settings) on 4 vCPUs (AMD EPYC), summing to 2.1 min.", "r²SCAN single point, 4 runs (20 atoms, spin-polarised, light settings): from 13 s (98 k-points) to 20 s (96 k-points) on 16 vCPUs (AMD EPYC), summing to 62 s.", "r²SCAN relaxation (10 atoms, 196 k-points, 5 steps): 21 s on 4 vCPUs (AMD EPYC).", "r²SCAN single point with band energies (10 atoms, 256 k-points, bands at 126 k-points): 11 s on 16 vCPUs (AMD EPYC).", "r²SCAN single point with density of states (10 atoms, 147 k-points, 1,176-point k-mesh for the density of states): 10 s on 4 vCPUs (AMD EPYC).", "r²SCAN+SOC single point with density of states (10 atoms, 147 k-points, 1,176-point k-mesh for the density of states): 27 s on 16 vCPUs (AMD EPYC).", "Together these used 38 vCPU-minutes."]}}